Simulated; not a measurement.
{"formula": "LaNi6Ga4", "space_group": "P-6m2", "property": "relaxed structure and formation energy", "method": {"name": "r²SCAN", "program": "dft", "known_error": "On alloys and other crystals with few anions or none in our tests, it missed measured formation enthalpies by 0.05 eV per atom and volumes by 1.5% on average. Its competing phases and elements may have used any of our builds. Put on one zero, their energies agreed within 0.13 meV per atom in nine of ten, but about one magnetic run in fifty ended in another state."}, "notes": ["A learned potential took the relaxation's first steps, and DFT finished it. No distortion of lower symmetry was looked for, except any that an order of spins or orbitals brings, so the crystal may be unstable against one.", "The hull is built from a list of measured and predicted phases of these elements, in the same method. Most of those were relaxed by a learned potential and then loosely by DFT, which in a few left the potential's cell as it was.", "In our tests the cohesive energies of 22 transition metals missed by 0.4 eV per atom on average, and a compound carries its elements' errors in proportion.", "The states at the Fermi level are averaged over about 0.1 eV.", "A label such as Ni1 counts that element's sites, in the structure's order.", "The formation energy is relative to double hcp La, ferromagnetic fcc Ni and α-Ga.", "Our list of phases has no other structure of this formula, so none was compared."], "values": {"formation_energy_eV_per_atom": -0.4, "energy_above_hull_meV_per_atom": 48, "cohesive_energy_eV_per_atom": 4.33, "band_gap_eV": 0.0, "states_at_fermi_level_per_eV_per_atom": 0.62, "unenhanced_sommerfeld_coefficient_mJ_per_K2_per_mol_of_atoms": 1.47, "density_g_per_cm3": 8.27, "volume_Å3_per_atom": 14.05, "magnetic_order": "none", "dimensions_of_bonding": 3, "is_polar": false, "nearest_neighbours_Å": {"Ni–Ga": 2.38, "La–Ga": 3.06}, "neighbours": {"La": "6 Ga at 3.06 Å, 12 Ni (6 at 3.13 and 6 at 3.43 Å) and 2 La at 3.85 Å", "Ni1": "5 Ga (1 at 2.38 and 4 at 2.47 Å), 6 Ni (2 at 2.69 and 4 at 2.83 Å) and 2 La at 3.43 Å", "Ni2": "4 Ga (2 at 2.42 and 2 at 2.43 Å), 6 Ni (2 at 2.54 and 4 at 2.83 Å) and 2 La at 3.13 Å", "Ga1": "9 Ni (3 at 2.38 and 6 at 2.42 Å)", "Ga2": "6 Ni (2 at 2.43 and 4 at 2.47 Å), 2 Ga at 2.68 Å and 2 La at 3.06 Å"}, "lowest_mixture_of_other_formulas": [{"formula": "Ni5Ga3", "space_group": "Cmmm", "share_of_atoms": 0.455, "formation_energy_eV_per_atom": -0.359, "structure_is_from": "the Materials Project"}, {"formula": "LaNi2Ga3", "space_group": "Cmcm", "share_of_atoms": 0.307, "formation_energy_eV_per_atom": -0.612, "structure_is_by_analogy": true}, {"formula": "LaNi4Ga", "space_group": "Cmmm", "share_of_atoms": 0.239, "formation_energy_eV_per_atom": -0.408, "structure_is_by_analogy": true}], "energy_above_that_mixture_meV_per_atom": 48}, "structure": {"cell": {"a": 6.812, "c": 3.846}, "sites": [["La", "1a", 0, 0, 0], ["Ni", "3j", 0.5351, 0.4649, 0], ["Ni", "3k", 0.2091, 0.7909, 0.5], ["Ga", "1c", "1/3", "2/3", 0], ["Ga", "3k", 0.7979, 0.2021, 0.5]], "relaxed_in": "r²SCAN", "before_relaxation": {"source": "a calculated one from the Alexandria database", "space_group": "P-6m2", "cell": {"a": 6.883, "c": 3.884}, "sites": [["La", "1a", 0, 0, 0], ["Ni", "3j", 0.5356, 0.4644, 0], ["Ni", "3k", 0.2087, 0.7913, 0.5], ["Ga", "1c", "1/3", "2/3", 0], ["Ga", "3k", 0.7989, 0.2011, 0.5]]}}, "notes_on_the_results": {"notes": ["The relaxed crystal is itself among the listed phases, one from Alexandria.", "No lower state came from starting with parallel or opposed spins."]}, "run_times": {"relaxation_and_ground_state": ["The learned potential PET-OMat, first guess at the structure, which DFT may not use (11 atoms): 8 s on 4 vCPUs (Intel Xeon).", "r²SCAN single point, 9 runs (11 atoms): from 8 s (225 k-points, light settings) to 31 s (225 k-points, spin-polarised, light settings) on 4 vCPUs (Intel Xeon), summing to 2.9 min.", "r²SCAN single point, 4 runs (spin-polarised, light settings): from 5 s (11 atoms, 225 k-points) to 23 s (22 atoms, 162 k-points) on 16 vCPUs (AMD EPYC), summing to 53 s.", "r²SCAN single point (11 atoms, 225 k-points, spin-polarised, light settings): 3 s on one H100 GPU.", "r²SCAN relaxation (11 atoms, 360 k-points, 6 steps): 24 s on 4 vCPUs (AMD EPYC 9R45).", "r²SCAN single point with band energies (11 atoms, 360 k-points, bands at 144 k-points): 8 s on 16 vCPUs (AMD EPYC).", "Together these used 30 vCPU-minutes and 3 s of an H100."]}}